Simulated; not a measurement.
{"formula": "Ag3In(PO4)2", "space_group": "C2/m", "property": "vacancy", "of": {"defect": "P vacancy", "charge": 0}, "method": {"name": "r²SCAN supercell, relaxed in a fixed cell", "program": "dft", "known_error": "In 25 pure metals the vacancy's energy was 0.3 eV from the measured one on average and up to 1.1 eV off, and five vacancies other than O's in compounds with a gap were 0.2 to 1.1 eV too low; no alloy or metallic compound was checked, and of magnetic compounds only two oxides, whose O vacancies were 0.3 and 0.9 eV too high."}, "notes": ["Only the neutral defect was calculated, though in a crystal with a gap a charged one may cost less.", "The remaining notes are on the crystal's structure and ground state.", "r²SCAN puts Cu's and Ag's filled d levels too high, so such a compound's gap is typically 0.8 to 1.5 eV too narrow, and can close."], "caution": "Some of these results are doubtful; see the notes after them.", "values": {"formation_energy_with_its_atom_put_in_its_element_eV": null, "element_as": null, "change_of_net_moment_muB": null}, "structure": {"cell": {"a": 8.731, "b": 5.52, "c": 7.36, "beta": 94.56}, "sites": [["Ag", "2a", 0, 0, 0], ["Ag", "4i", 0.338, 0, 0.83], ["In", "2c", 0, 0, 0.5], ["P", "4i", 0.3385, 0, 0.2926], ["O", "4i", 0.2383, 0, 0.4528], ["O", "4i", 0.2415, 0, 0.1089], ["O", "8j", 0.0545, 0.274, 0.7032]], "relaxed_in": "r²SCAN", "starting_structure": "a calculated one from the Materials Project"}, "ground_state": {"method": "r²SCAN", "program": "dft", "energy_above_hull_meV_per_atom": 5, "magnetic_order": "none"}, "notes_on_the_results": {"notes": ["Those differ slightly, which adds to the error of any difference between the runs, and can by itself fail a check.", "Its energy isn't settled. Of the 75 atoms over 5.0 Å away, it moves 7 by more than the 0.5 Å that is allowed. The largest such move is Ag's 0.80 Å, so the supercell may be too small for it, or the crystal unstable. The crystal itself has a lower form, into which the defect lets it relax. With the atom put back, the supercell of 112 atoms relaxes to 3 meV per atom under the crystal, or 0.33 eV in all. There Ag has moved furthest, by 0.54 Å, and to within 0.1 Å the space group is P1. In a supercell of 112 atoms that repeats every 11.0 Å, the calculation gave 11.48 eV for the vacancy, against black P (space group Cmce; measured enthalpies usually start from red P or else from white P, which lies higher). The vacancy is set against the supercell relaxed without it, which lies 0.33 eV under the undistorted crystal. The cell's net moment changed by 1.00 μB. A lone vacancy's energy in this crystal may be very different, so nothing here counts as a value. A learned potential (PET-OMat) finds the crystal itself ready to distort, as DFT does, so DFT started from the undistorted crystal. There was no general search for other minima, and one may be lower. Nine further starting structures for DFT had a new bond or two between the vacancy's anions, or one anion moved into the empty site. One of the second kind gave the lowest form. Its lead over the other forms may include the crystal's own gain."]}, "run_times": {"this_property": ["The learned potential PET-OMat, relaxations of a supercell with a vacancy (111 atoms, 1 defect position): 3.5 min on 16 vCPUs (AMD EPYC).", "r²SCAN relaxation in a fixed cell, 21 runs (4 k-points): from 34 s (112 atoms, 9 steps) to 7.9 min (111 atoms, spin-polarised, 15 steps) on 16 vCPUs, summing to 60 min.", "r²SCAN single point, 23 runs: from 22 s (111 atoms, 4 k-points, spin-polarised) to 7.7 min (111 atoms, 16 k-points, spin-polarised) on 16 vCPUs, summing to 26 min.", "r²SCAN single point, 2 runs (14 atoms): 4 s (32 k-points) and 11 s (128 k-points) on 4 vCPUs (AMD EPYC 9R45).", "r²SCAN single point, 2 runs (111 atoms, 4 k-points, spin-polarised): 3.1 to 5.1 min each on 16 vCPUs (Intel Xeon).", "Together these used 26 vCPU-hours.", "Its runs, timed or not, include those on the perfect crystal, but not any shared ones behind its element's energy."]}}